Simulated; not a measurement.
{"formula": "Ir6Zn5Si", "space_group": "Immm", "property": "plasma frequency and Fermi velocity", "method": {"name": "r²SCAN", "program": "The DFT code and BoltzTraP2 26.3.1", "known_error": "In our tests on 28 metals, its plasma frequencies missed the measured ones by 13% in the median and were mostly too high, most of all in the magnets Fe and FeSn, at 1.7 and 2.6 times the measured."}, "notes": ["BoltzTraP2 interpolated the bands from 4232 irreducible k-points. The sums over the Fermi surface are at 300 K, without spin–orbit coupling. The plasma frequency is Drude's, unscreened. All electrons are taken to have one mean free path λ, which isn't calculated. Correlations that make electrons heavier are left out."], "structure": {"cell": {"a": 4.216, "b": 6.017, "c": 12.659}, "sites": [["Ir", "4g", 0, 0.2649, 0], ["Ir", "8l", 0, 0.242, 0.3399], ["Zn", "2b", 0, 0.5, 0.5], ["Zn", "4i", 0, 0, 0.1658], ["Zn", "4j", 0.5, 0, 0.324], ["Si", "2c", 0.5, 0.5, 0]], "relaxed_in": "r²SCAN", "starting_structure": "a calculated one from the Alexandria database"}, "values": {"plasma_frequency_eV": 6.37, "rms_fermi_velocity_1e5_m_per_s": 8.43, "resistivity_times_mean_free_path_1e-16_ohm_m2": 10.5, "lowest_plasma_frequency_eV": 6.14, "highest_plasma_frequency_eV": 6.63, "resistivity_times_mean_free_path_along_best_axis_1e-16_ohm_m2": 9.97, "resistivity_times_mean_free_path_along_worst_axis_1e-16_ohm_m2": 11.2}, "ground_state": {"method": "r²SCAN", "program": "dft", "energy_above_hull_meV_per_atom": 4, "magnetic_order": "none"}, "notes_on_the_results": {"notes": ["The plasma frequency is 6.63 eV along a, 6.31 along b and 6.14 along c, with a root mean square of 6.37. On their own k-mesh, these sums have 0.29 states per eV and atom at the Fermi level.", "The resistivity times λ is 9.97 × 10⁻¹⁶ Ω m² along a, 10.5 along b and 11.2 along c, with a harmonic mean of 10.5."]}, "run_times": {"this_property": ["r²SCAN single point with band energies, 13 runs (12 atoms, 320 k-points): from 12 s (bands at 93 k-points) to 33 s (bands at 1,058 k-points) on 16 vCPUs (AMD EPYC), summing to 5.0 min.", "BoltzTraP2, band interpolation and Boltzmann transport, 4 runs (12 atoms): from 12 s (7 bands, 93 irreducible k-points) to 29 s (8 bands, 1,513 irreducible k-points) on 4 vCPUs (AMD EPYC), summing to 72 s.", "BoltzTraP2, band interpolation and Boltzmann transport (12 atoms, 8 bands, 4,232 irreducible k-points): 2.1 min on 32 vCPUs (AMD EPYC).", "Together these used 2.5 vCPU-hours."]}}